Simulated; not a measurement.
{"formula": "AlF3", "space_group": "P4/nmm", "property": "point defect", "of": {"defect": "F vacancy", "site": ["F", "8j", 0.1212, 0.1212, 0.0909]}, "method": {"name": "DD-RSH-CAM supercell at one k-point, with the atoms held where r²SCAN left them after a search in PBEsol, and corrected for its size", "program": "VASP 6.6.1, with our DFT code for the band gap and the permittivities, and pydefect 0.10.1 for the correction", "known_error": "Seven anion vacancies' levels were 0.2 eV from measured ones on average."}, "notes": ["The remaining notes are on the crystal's structure and ground state.", "A real form can lie above another if it is made at high pressure or temperature. DFT can also misrank two forms, as r²SCAN puts rutile above anatase, and hcp Co above bcc.", "The gap of a halide in r²SCAN is typically 25 to 35% too narrow, by our tests."], "caution": "Some of these results are doubtful; see the notes after them.", "structure": {"origin_choice": 2, "cell": {"a": 10.2, "c": 7.188}, "sites": [["Al", "2c", 0.25, 0.25, 0.0907], ["Al", "2c", 0.25, 0.25, 0.5876], ["Al", "4d", 0, 0, 0], ["Al", "8i", 0.25, 0.5864, 0.6715], ["F", "2c", 0.25, 0.25, 0.3378], ["F", "2c", 0.25, 0.25, 0.8412], ["F", "4f", 0.75, 0.25, 0.2448], ["F", "8h", 0.1267, 0.8733, 0.5], ["F", "8i", 0.25, 0.0764, 0.5887], ["F", "8j", 0.1212, 0.1212, 0.0909], ["F", "16k", 0.0516, 0.6225, 0.1629]], "relaxed_in": "r²SCAN", "starting_structure": "a measured one from the Crystallography Open Database"}, "values": {"host_band_gap_eV": 15.29, "stable_charges": [1, 0, -1], "transition_levels": [{"charges": "+1/0", "above_valence_band_eV": 11.32, "below_conduction_band_eV": 3.97}, {"charges": "0/-1", "above_valence_band_eV": 11.41, "below_conduction_band_eV": 3.88}]}, "ground_state": {"method": "r²SCAN", "program": "our DFT code", "energy_above_hull_meV_per_atom": 23, "magnetic_order": "none"}, "notes_on_the_results": {"notes": ["Charges from +1 to −1 were calculated, in a supercell of 128 atoms whose images lie 12.5 Å apart. There, at one mean-value k-point, away from Γ, VASP relaxed nine defect structures with PBEsol, and then, with r²SCAN, the best at each charge that the defect held. A relaxation stops, often at its first step in the second functional, once it is predicted to gain under 4 meV more in the first or 8 meV in the second, and that gain is counted. One that runs out of steps may have up to 50 meV left. The size correction (after Kumagai and Oba) uses a static permittivity of 4.4 to 4.8 by axis. Of three sites it is on the one that is lowest at a charge of +1, by 0.28 and 0.55 eV in PBEsol. Its other charges were started only there, and on another site its levels may differ. Of the seven sites that F has, only three were calculated.", "VASP then ran DD-RSH-CAM on three of the defect's structures and on the perfect cell, with the atoms held. Those are the states that were stable in r²SCAN or might become so, and the hybrid hasn't tested any other charge. The valence-band top is the perfect cell's highest level, moved by r²SCAN's step from its k-point to the true top, and the gap of 15.3 eV is DD-RSH-CAM's by our DFT code. DD-RSH-CAM's share of exact exchange falls from 100% at short range to 54% at long range, which is the inverse of the crystal's electronic permittivity, and is half way between at 0.3 Å.", "As the Fermi level rises through the gap, the defect's charge goes from +1 to 0, then −1. (+1/0) lies 11.32 eV above the valence-band top and 3.97 eV below the conduction-band bottom. (0/−1) lies 11.41 eV above the valence-band top and 3.88 eV below the conduction-band bottom.", "Counting from the valence-band top, the study from r²SCAN's energies, in HSE06's gap of 10.0 eV, has (+1/0) at 7.55 eV; (0/−1) at 7.71 eV. That puts (+1/0) 2.47 eV and (0/−1) 2.31 eV below HSE06's conduction-band bottom.", "At a charge of +1, its 2 nearest Al (at first 1.86 Å away) move about 0.35 Å outwards. At a charge of 0, with one unpaired electron and 62% of the atoms' spin on two Al, its 2 nearest Al (at first 1.86 Å away) move about 0.05 Å outwards. At a charge of −1, its 2 nearest Al (at first 1.86 Å away) move by 0.2 to 0.7 Å inwards.", "At a charge of −1, DD-RSH-CAM leaves a force of 0.8 eV/Å, net of any in the perfect cell, on an atom, so that state might gain up to some tenths of an eV by relaxing.", "The charge 0 is stable by only 0.04 eV, which is within this method's error, so it may not be stable at all. In our tests on seven alkali halides, DD-RSH-CAM's gap was within 0.45 eV of the measured one in five, and 0.8 and 1.3 eV too wide in the two fluorides. So this gap may be too wide, and levels may lie nearer one edge or both than is given.", "The remaining notes are on the crystal's structure and ground state.", "The crystal lies 23 meV per atom above another structure of this formula, a measured one (COD 1000467) in space group R-3c."]}, "run_times": {"this_property": ["Our DFT code, r²SCAN DFPT permittivity and Born charges with their ground state (64 atoms, 16 k-points, further k-points of its own for the field's response): 49 s on 4 vCPUs (AMD EPYC 9R45).", "Our DFT code, RPA@r²SCAN dielectric matrix at one q-point with its ground state (64 atoms, 2 k-points, 3,120 empty bands, 100 eV screening cutoff): 7.5 min on 16 vCPUs (AMD EPYC).", "Our DFT code, DD-RSH-CAM single point (64 atoms, 8 k-points): 2.7 min on 32 vCPUs (AMD EPYC).", "Our DFT code, r²SCAN single point (64 atoms, 16 k-points): 34 s on 4 vCPUs (AMD EPYC).", "Our DFT code, HSE06 single point (64 atoms, 8 k-points): 1.8 min on 32 vCPUs (AMD EPYC).", "Our DFT code, r²SCAN single point with band energies (64 atoms, 36 k-points, bands at 4 k-points): 17 s on 16 vCPUs (AMD EPYC).", "Our DFT code, r²SCAN DFPT Γ-point phonons, permittivity and Born charges with their ground state (64 atoms, 16 k-points, further k-points of its own for the field's response): 3.8 min on 16 vCPUs (AMD EPYC).", "pydefect, finite-size charge corrections, 10 runs: 2 s each on 4 vCPUs (AMD EPYC), summing to 20 s.", "Its runs, timed or not, include those on the perfect crystal, and the semilocal search for the defect's structures."]}}